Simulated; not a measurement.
{"what": "Modifying a surface, as before an etch: added Cl, on Si(111), with one Cl on each top Si atom", "coverage": "12 Cl atoms in the cell, which is 10.4 per nm², or 4/3 for each (1×1) cell of the unreconstructed face", "series": "The coverage changes, through 2, 4, 6, 8 and 12 in the cell.", "method": "Plane-wave PAW DFT in our DFT code, with a smooth cutoff centred on 570 eV, a Γ-centred 3×3 mesh, a dipole correction, and Gaussian smearing of 0.02 eV, extrapolated to zero. Slabs and gases were relaxed in r²SCAN+rVV10. RPBE, rev-vdW-DF2 and HSE06 are single points on the r²SCAN+rVV10 structures and lattice, and of those only rev-vdW-DF2 has dispersion. The cell keeps the untreated lattice, so a modified layer can be strained. Energies have no zero-point, thermal or spin–orbit terms, and none is a barrier. Each slab's energy had a search for lower electronic states, spin-polarised ones included (a lighter one in HSE06). Each gas is the lowest of a few shapes, in each functional's own lowest spin, which needn't be the measured ground state.", "starting_surface": "Cl₉H₉Si₅₄, over 115.2 Å². The slab was cut from the bulk crystal, with 3 bilayers and an H-capped back. The lowest bilayer and its H are held.", "search": "Basin hopping with short anneals, on the learned potentials PET-MAD-XS and PET-MAD-S (1.6), which have no spin, tried 12,539 structures, with the added atoms on the surface, in its bonds and beneath it. From the lowest, 400 more were tried on another learned potential. The lowest structures on like materials and at a neighbouring coverage (after a further search) were also tried here, first on a learned potential. The surface's own atoms could move, but none was added or lost. A structure didn't count if a molecule had come off, if two like added atoms had bonded, if one lay among the held atoms, or if it stood over 6 Å above the starting top. DFT calculated 23 of them and relaxed 14, with PET-MAD-S choosing the optimiser's steps. The lowest in this cell needn't be the real surface's form, nor one that it can reach.", "known_errors": "This kind's check against measurements passed for structures, and missed for energies and levels. In r²SCAN+rVV10, 25 bond lengths of adatoms on metals, Si and Ge were off by a mean 1.3% (0.03 Å), and the commonest site was right in all 30 layers, though for I on Ni(100) the lowest structure was a rebuilt one, and not the measured overlayer. It overbound H, O, Cl and I on metals by a mean 12% of the bond to the free atom (0.41 eV in 14 cases, against a mark of 8%), and by 28% in the four with a halogen. On those 14, rev-vdW-DF2 erred by 12% and RPBE by 5%. They take the lowest calculated coverage, which can be below the measured one. In r²SCAN+rVV10, eight changes of a work function, ionisation energy or electron affinity were off by a mean 38% (0.51 eV, against a mark of 25%), and 11 of 12 measured signs were right. The largest error was 87% (2.6 eV), for O on diamond, where the search found a rebuilt layer that the real surface needn't have. No binding energy was checked on a semiconductor. Against nine measured enthalpies of reactions among main-group gases, the bare electronic energies were off by a mean 2% (0.16 eV) in r²SCAN+rVV10, 8% in RPBE, 5% in rev-vdW-DF2 and 2% in HSE06. Against four of tungsten's fluorides, which also lack spin–orbit coupling, r²SCAN+rVV10 overbound by a mean 7% (0.9 eV). Removal energies haven't been checked against measurements, and aren't etch rates. They can jump by several eV between coverages, with how well the hole heals. Of about 1,600 whose remaining atoms another calculation also reached, a fifth were over 10% lower with the rest in its lowest known form. RPBE's removal energies can be far below the others'. In one test each on Si, TiN and HfO₂, relaxing the slabs in RPBE at its own volume raised them by 1, 5 and 19% (up to 0.65 eV), which closed under a fifth of that difference. A second search, twice as hard and from another seed, ended over 0.05 eV a cell above or below the first in 3 of 78 plain overlayers, and in 33 of 76 rebuilt layers. Those 33 differed by a median 3% of the mean reaction energy (0.04 eV), and four by over 10%. On the same structures and one k-point, VASP differed from our DFT code by a mean 0.7% in both 173 reaction energies (0.01 eV) and 100 removal energies (0.03 eV). Lower structures can still have been missed. A rebuilt layer's shift of levels depends on the structure that its search ended in, which all the methods share. In 76 such layers a second search moved it by a mean 22% (0.24 eV) in r²SCAN+rVV10, and by up to 2 eV, with a change of sign. It moved 78 plain overlayers' shifts by a mean 4%, and seven of those by 0.05 to 0.5 eV.", "lowest_structure_in_r²SCAN+rVV10": "Back bonds broken in the cell: 9. Added atoms that lie beneath a neighbour: 0. Atoms other than H, N, O, S and halogens that lie over 1.2 Å from the starting places that they best match: 15 Si (up to 6.8 Å; 12 lifted by over 1.5 Å, and at most 5.7). With so many moved, another matching of the atoms could give far fewer broken and new bonds. New bonds among the surface's own atoms: 3 Si–Si.", "reaction_energies_eV (negative is downhill)": [{"reaction": "1/2 Cl₂(g) → Cl(surface)", "mean_from_the_starting_surface": {"r²SCAN+rVV10": -1.49, "RPBE": -1.22, "rev-vdW-DF2": -1.37, "HSE06": -1.35}, "methods_on_its_sign": "they agree", "mean_from_8_to_12_in_the_cell": {"r²SCAN+rVV10": -1.75, "RPBE": -1.54, "rev-vdW-DF2": -1.6, "HSE06": -1.66}}, {"reaction": "Cl(g) → Cl(surface)", "mean_from_the_starting_surface": {"r²SCAN+rVV10": -2.8, "RPBE": -2.52, "rev-vdW-DF2": -2.78, "HSE06": -2.65}, "methods_on_its_sign": "they agree"}, {"reaction": "HCl(g) → Cl(surface) + 1/2 H₂(g)", "mean_from_the_starting_surface": {"r²SCAN+rVV10": -0.53, "RPBE": -0.32, "rev-vdW-DF2": -0.51, "HSE06": -0.37}, "methods_on_its_sign": "they agree"}], "taking_off_an_atom": {"about": "The energy to take one atom of the surface into the gas, alone or with ligands from within 5 Å. PET-MAD-S ranked up to 12 unlike atoms that have enough within that reach, mostly with only their own and the nearest others, and DFT relaxed what the easiest of those left behind. That had no further search, so each value is an upper bound on its reaction's energy in this cell. A lone atom was taken from a modified site. Bonds and moves are net changes, since a like atom can drop into the hole. Only these products were tried.", "from_this_surface": [{"leaves_as": "SiCl₂(g)", "its_unpaired_electrons_in_r²SCAN+rVV10": 0, "energy_eV": {"r²SCAN+rVV10": 3.56, "RPBE": 2.15, "rev-vdW-DF2": 2.99, "HSE06": 3.11}, "methods_on_the_sign": "they agree", "bonds_cut": {"Si–Si": 2}, "its_ligands": "It had 2 of its 2 ligands already.", "atoms_tried": 3, "largest_move_of_the_rest_Å": 0.48}, {"leaves_as": "SiCl₄(g)", "its_unpaired_electrons_in_r²SCAN+rVV10": 0, "energy_eV": {"r²SCAN+rVV10": 3.83, "RPBE": 2.22, "rev-vdW-DF2": 3.45, "HSE06": 3.27}, "methods_on_the_sign": "they agree", "bonds_cut": {"Si–Cl": 2, "Si–Si": 2}, "net_bonds_gained_by_the_rest": {"Si–Si": 1}, "its_ligands": "It had 2 of its 4 ligands, and took 2 from other atoms.", "atoms_tried": 2, "largest_move_of_the_rest_Å": 1.13}], "from_the_starting_surface": [{"leaves_as": "SiCl(g)", "its_unpaired_electrons_in_r²SCAN+rVV10": 1, "energy_eV": {"r²SCAN+rVV10": 6.27, "RPBE": 4.87, "rev-vdW-DF2": 5.66, "HSE06": 6.05}, "methods_on_the_sign": "they agree", "bonds_cut": {"Si–Si": 3}, "its_ligands": "It had 1 of its 1 ligand already.", "atoms_tried": 1, "largest_move_of_the_rest_Å": 0.15, "doubts": ["Some of these results are doubtful; see the notes after them."], "notes_on_the_results": {"doubts": ["It has little or no gap in r²SCAN+rVV10, and the mesh was chosen for a slab with one."]}}]}, "the_modified_layer": {"about": "All in r²SCAN+rVV10, as means over each group. For the surface's own atoms, two numbers are the values before and after the modification. Bonds are judged by distance. A back bond joins two of the starting surface's atoms, other than H and terminal groups, and counts as broken once it's 25% longer or another atom has gone into it. ICOHP (more negative for a stronger covalent bond, and not a bond energy) and the bond order ICOBI come from our DFT code's own, still provisional projection, and compare only between bonds of the same elements. Bader's charges are left out where their basins are in doubt. Löwdin's depend on the projection, and show only trends.", "added_atoms": [{"atoms": "12 Cl, bonded to 1 Si", "height_over_those_Å": 0.54, "Bader_charge_e": -0.76, "Löwdin_charge_e": -0.2, "Cl–Si": {"length_Å": 2.06, "ICOHP_eV": -7.08, "ICOBI": 0.89}}], "lowest_and_highest_added_atom_over_the_starting_top_Å": [-3.19, 4.55], "mean_distance_to_the_nearest_like_added_atom_Å": {"Cl": 3.51}, "the_surface's_atoms": [{"atoms": "3 Si, bonded to 1 Cl of the added atoms", "rise_Å": -0.05, "Bader_charge_e": [-0.01, 0.67], "change_of_Löwdin_charge_e": 0.35, "back_bonds_an_atom": {"before": 4.0, "kept": 3.0, "broken": 1.0}, "kept_back_bonds": {"to": "Si", "length_Å": [2.354, 2.349], "ICOHP_eV": [-5.52, -5.55], "ICOBI": [0.923, 0.902]}}, {"atoms": "9 lifted Si, bonded to 1 Cl of the added atoms", "rise_Å": 4.34, "Bader_charge_e": [0.27, 1.01], "change_of_Löwdin_charge_e": 0.32, "back_bonds_an_atom": {"before": 3.7, "kept": 2.7, "broken": 1.0}, "kept_back_bonds": {"to": "Si", "length_Å": [2.349, 2.358], "ICOHP_eV": [-5.52, -5.41], "ICOBI": [0.897, 0.862]}}], "broken_back_bonds_in_the_cell": 9}, "levels_eV": {"about": "The edges are the highest filled and lowest empty levels on the mesh, from the vacuum over the top face. The whole slab's are often states of its untreated back, so the upper half's take only levels with a third or more of their weight above about the starting slab's middle, and can jump by 1 eV or more as a level crosses that share. They are a thin slab's, which may be surface states, and aren't the bulk's ionisation energy or electron affinity.", "edges": {"r²SCAN+rVV10": {"before": {"whole_slab": [-5.92, -4.73], "upper_half": [-5.92, -4.73]}, "after": {"whole_slab": [-6.1, -4.95], "upper_half": [-6.1, -4.95]}}, "HSE06": {"before": {"whole_slab": [-6.25, -4.63], "upper_half": [-6.25, -4.63]}, "after": {"whole_slab": [-6.5, -4.88], "upper_half": [-6.5, -4.88]}}}, "rise_of_the_vacuum_level_over_the_held_atoms'_potential": {"r²SCAN+rVV10": 0.19, "RPBE": 0.2, "rev-vdW-DF2": 0.19, "HSE06": 0.23}}, "other_structures": {"others_that_r²SCAN+rVV10_relaxed_to_within_0.01_to_0.2_eV_a_cell": 5, "some_with_other_sites_or_bonds (which needn't be the next lowest)": [{"r²SCAN+rVV10_energy_above_this_one_eV_a_cell": 0.05, "added_atoms": "12 Cl bonded to 1 Si. Broken bonds of the surface's own: 18. New ones: 12."}]}, "structure": {"about": "Relaxed in r²SCAN+rVV10, in Cartesian Å, and without its 27 deepest atoms.", "cell": [[11.531, 0.0, 0.0], [-5.766, 9.986, 0.0], [0.0, 0.0, 30.0]], "added": ["Cl -1.07 5.06 17.15", "Cl 0.85 8.38 17.15", "Cl 8.55 1.72 17.13", "Cl 3.99 2.14 14.43", "Cl 5.90 5.46 14.43", "Cl -3.71 8.80 14.43", "Cl -1.75 9.89 11.63", "Cl -3.68 6.56 11.63", "Cl 5.94 3.23 11.63", "Cl 3.66 2.32 9.42", "Cl 5.58 5.65 9.42", "Cl -4.02 8.98 9.42"], "others": ["Cl 5.70 3.37 17.74", "Cl 3.76 0.05 17.72", "Cl 7.60 6.71 17.72", "Si 6.95 2.65 16.28", "Si -0.75 9.31 16.28", "Si -2.67 5.98 16.28", "Si 5.71 1.14 14.97", "Si 7.63 4.47 14.97", "Si -1.98 7.80 14.97", "Cl 0.93 6.12 14.15", "Cl -0.99 2.79 14.15", "Cl 2.85 9.44 14.14", "Si 7.05 0.37 13.16", "Si 8.97 3.70 13.16", "Si -0.64 7.03 13.16", "Si 7.72 2.20 11.84", "Si 0.03 8.86 11.84", "Si -1.89 5.53 11.84", "Cl 2.37 5.29 11.14", "Cl 0.45 1.96 11.14", "Cl 4.29 8.62 11.14", "Si 0.95 8.33 9.70", "Si -0.98 5.00 9.70", "Si 8.64 1.67 9.70", "Si 1.19 5.97 9.59", "Si -0.73 2.64 9.59", "Si 3.12 9.30 9.59", "Si 7.75 2.18 7.50", "Si 0.07 8.84 7.50", "Si -1.86 5.51 7.50", "Si 1.91 5.56 7.40", "Si -0.01 2.23 7.40", "Si 3.83 8.88 7.40", "Si 3.82 2.23 7.36", "Si 5.75 5.56 7.36", "Si -3.86 8.89 7.36", "Si 5.80 3.31 6.68", "Si -3.81 6.64 6.68", "Si -1.89 9.97 6.68", "Si 11.51 0.01 6.62", "Si 3.82 6.67 6.62", "Si 1.90 3.34 6.62", "Si 0.00 6.66 6.59", "Si 7.69 0.00 6.59", "Si 9.61 3.33 6.59"]}, "beyond_DFT": {"method": "The RPA is exact exchange and the random-phase approximation's correlation on PBEsol's orbitals, in our DFT code, as single points without spin on the r²SCAN+rVV10 structures, and rSE adds renormalised single excitations. The slabs have one shifted k-point, or 2×2 where that needed a large correction, and 10 Å or more of vacuum, and the response a cutoff of 200 eV, with our DFT code's own corrections for the mesh and that cutoff. A 2×2 mesh moved three such energies by at most 2%, and six with large corrections by 1 to 22% (about 0.02 eV at most). 400 eV moved three on Si(100) by about 1%. These values haven't been checked against measurements.", "k_mesh": "2×2", "reaction": "1/2 Cl₂(g) → Cl(surface)", "mean_from_the_starting_surface_eV": {"RPA": -1.36, "RPA+rSE": -1.43}}, "run_times": ["r²SCAN+rVV10 relaxation of the starting surface in our DFT code, with other functionals' single points (72 atoms): 517 s on 16 vCPUs (AMD EPYC).", "r²SCAN+rVV10 relaxations of a gas in our DFT code, with other functionals' single points, 7 runs (1 to 5 atoms): 29 to 381 s each on 8 vCPUs (AMD EPYC).", "relaxations with the treatment undone, on the learned potential PET-MAD-S (1.6): 27 s on 16 vCPUs (AMD EPYC 9755).", "r²SCAN+rVV10 relaxations of the surfaces that products leave behind, in our DFT code, with other functionals' single points, 2 runs (70 to 79 atoms): 2,653 to 2,754 s each on 16 vCPUs (Intel Xeon).", "HSE06 single points in our DFT code, from r²SCAN+rVV10's states (70 atoms): 55 s on one H100.", "basin hopping on the learned potentials PET-MAD-XS and PET-MAD-S (1.6), 3 runs (84 atoms): 931 to 1,965 s each on 16 vCPUs (AMD EPYC, Intel Xeon).", "random changes to structures, with no calculation, 2 runs: 5 to 9 s each on 4 vCPUs (Intel Xeon).", "relaxations with a learned potential, and not DFT, 4 runs (84 atoms): 1 to 23 s each on one shared H100.", "r²SCAN+rVV10 relaxations of a coverage's candidates in our DFT code, with other functionals' single points, 2 runs (84 atoms): 1,039 to 5,792 s each on 16 vCPUs (AMD EPYC 9755, Intel Xeon).", "HSE06 single points in our DFT code, from r²SCAN+rVV10's states (84 atoms): 3,594 s on 32 vCPUs (AMD EPYC 9755).", "the RPA on PBEsol's orbitals, in our DFT code, 5 runs (2 to 84 atoms): 15 to 283 s each on one H100."]}